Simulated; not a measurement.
{"formula": "TbMn4Al8", "space_group": "I4/mmm", "property": "magnetic ordering temperature, exchange couplings and magnons", "method": {"name": "r²SCAN linear response, with a classical Monte Carlo", "program": "Our DFT code and UppASD 6.0.2"}, "notes": ["The spins are turned slightly, with all the electrons free to relax, and the energy is mapped on E = −Σ J e·e over pairs of unit vectors, so a positive J favours parallel spins.", "The Curie–Weiss temperature is much rougher than an ordering temperature, and can have the wrong sign where couplings compete.", "A coupling's neighbours are the number of such pairs that an atom of its first site has, on average.", "The remaining notes are on the crystal's structure and ground state.", "Tb is calculated as trivalent, with its 4f electrons held in the core, so their moment and levels are left out. Its PAW file is pslibrary's, regenerated with an added f projector that was set by agreement with VASP.", "A non-collinear magnetic order, of which none was calculated, may be lower.", "r²SCAN can give a metal moments that are too large, or that the real one lacks, and can choose the wrong order."], "caution": "Some of these results are doubtful; see the notes after them.", "values": {"neel_temperature_without_4f_moments_K": 695, "mean_field_temperature_without_4f_moments_K": 949, "curie_weiss_temperature_without_4f_moments_K": -886, "model_keeps_the_order": true, "magnon_bandwidth_meV": 305, "fastest_magnon_speed_km_per_s": 110, "slowest_magnon_speed_km_per_s": 52, "mean_spins_with_what_they_induce_μB": {"Mn": 2.55}, "chief_couplings": [{"pair": "Mn–Mn", "distance_Å": 2.54, "neighbours": 2, "spins": "opposed", "J_meV": -32.9}, {"pair": "Mn–Mn", "distance_Å": 4.45, "neighbours": 4, "spins": "opposed", "J_meV": -21.7}, {"pair": "Mn–Mn", "distance_Å": 5.09, "neighbours": 2, "spins": "parallel", "J_meV": -45.3}, {"pair": "Mn–Mn", "distance_Å": 5.12, "neighbours": 4, "spins": "parallel", "J_meV": 21.3}, {"pair": "Mn–Mn", "distance_Å": 5.12, "neighbours": 4, "spins": "parallel", "J_meV": -4.6}, {"pair": "Mn–Mn", "distance_Å": 6.29, "neighbours": 2, "spins": "parallel", "J_meV": 12.2}, {"pair": "Mn–Mn", "distance_Å": 6.29, "neighbours": 2, "spins": "parallel", "J_meV": -0.4}, {"pair": "Mn–Mn", "distance_Å": 6.76, "neighbours": 8, "spins": "opposed", "J_meV": -4.6}, {"pair": "Mn–Mn", "distance_Å": 6.79, "neighbours": 4, "spins": "opposed", "J_meV": -5.6}, {"pair": "Mn–Mn", "distance_Å": 6.79, "neighbours": 2, "spins": "opposed", "J_meV": 4.1}, {"pair": "Mn–Mn", "distance_Å": 6.79, "neighbours": 2, "spins": "opposed", "J_meV": -0.6}]}, "structure": {"cell": {"a": 8.897, "c": 5.088}, "sites": [["Tb", "2a", 0, 0, 0], ["Mn", "8f", 0.25, 0.25, 0.25], ["Al", "8i", 0.3423, 0, 0], ["Al", "8j", 0.2787, 0.5, 0]], "relaxed_in": "r²SCAN", "starting_structure": "a calculated one from the Materials Project"}, "ground_state": {"method": "r²SCAN", "program": "our DFT code", "energy_above_hull_meV_per_atom": 0, "magnetic_order_without_4f_moments": "antiferromagnetic"}, "notes_on_the_results": {"notes": ["With all its spins parallel, the crystal lies 21 meV per spin above this order in r²SCAN, which is far less than in the model. So its spins don't follow the model, and none of these values can be relied on.", "In this calculation it is a metal. The 4f spins of Tb are left out, since those electrons are held in the core. So these results are for the other spins alone. In the real crystal the 4f spins couple to those, which can change the order, its temperature and its magnons, most where the other spins' own couplings are weak.", "All of one atom's couplings add up to: Mn +245 meV. In such a sum each counts as positive where it favours this order. The model fades them out between 12 and 24 Å, and each sum is of the faded ones, though the chief couplings are given whole. Couplings that aren't listed change these sums markedly. In the model, parallel spins lie 237 meV per spin above this order, with the structure held.", "In the model this order is stable against every small turn, so no spiral, canting or other order lies lower.", "Couplings that oppose this order cancel 42% of those that favour it. The Monte Carlo's figure is sensitive to errors in that share.", "The magnons are from linear spin-wave theory without anisotropy. The higher magnons would be broadened by the electrons' spin flips.", "The response is on a k-mesh of 250 points, with a smearing of 0.1 eV.", "A metal's distant couplings converge slowly. In our test on 142 metals of up to 16 atoms, by the force theorem, a k-mesh 1.5 times as fine, with the couplings faded out by 36 Å, changed the mean-field temperature by a median 1%. It changed those stiffnesses and magnon speeds that we would give as values by a median 3%, and one in ten by over 14%, and it reversed the order's stability against small turns in 9 of the metals.", "The remaining notes are on the crystal's structure and ground state.", "Against the structure on which the magnetic orders were first compared, the lowest one's relaxation strains the crystal by up to 2.2% and shifts atoms by up to 0.04 Å."]}, "run_times": {"this_property": ["Our DFT code, r²SCAN single point (26 atoms, 54 k-points, spin-polarised, light settings): 19 s on 4 vCPUs (AMD EPYC).", "Our DFT code, r²SCAN single point with exchange couplings (26 atoms, 250 k-points, spin-polarised): 5.8 min on 16 vCPUs (Intel Xeon).", "UppASD, classical Heisenberg Monte Carlo temperature scan with the model's ground state and spin waves (8 spins and 4,712 couplings per cell, supercells of some thousands of spins): 4.5 min on 4 vCPUs (AMD EPYC).", "Together these used 1.9 vCPU-hours."]}}